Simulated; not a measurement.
{"formula": "Fe3Co", "space_group": "P4/nmm", "property": "relaxed structure and formation energy", "method": {"name": "r²SCAN", "program": "dft", "known_error": "On magnetic metals in our tests, it missed measured formation enthalpies by 0.08 eV per atom and volumes by 2% on average. Its competing phases and elements may have used any of our builds. Put on one zero, their energies agreed within 0.13 meV per atom in nine of ten, but about one magnetic run in fifty ended in another state."}, "notes": ["A learned potential took the relaxation's first steps, and DFT finished it. No distortion of lower symmetry was looked for, except any that an order of spins or orbitals brings, so the crystal may be unstable against one.", "The hull is built from a list of measured and predicted phases of these elements, in the same method. Most of those were relaxed by a learned potential and then loosely by DFT, which in a few left the potential's cell as it was.", "In our tests the cohesive energies of 22 transition metals missed by 0.4 eV per atom on average, and a compound carries its elements' errors in proportion.", "The states at the Fermi level are averaged over about 0.1 eV.", "A label such as Fe1 counts that element's sites, in the structure's order.", "The formation energy is relative to ferromagnetic bcc Fe and ferromagnetic fcc Co (lower in r²SCAN than its usual form).", "r²SCAN puts the magnetic metals Cr, Fe and Co too low in energy beside many of their compounds, so one that has been made can seem unstable, most of all where that element is among its competing phases. In our tests, the formation energies of CoSb, Co₂P, Zr₂Co, HfCo₂, FeGe, FeSi and Cr₃Si lay about 0.1 to 0.2 eV per atom above measured ones, but those of Pt's alloys with Cr or Fe (CrPt₃, FePt, FePt₃ and Fe₃Pt) lay about as far below.", "r²SCAN can give a metal moments that are too large, or that the real one lacks, and can choose the wrong order."], "values": {"formation_energy_eV_per_atom": -0.076, "energy_above_hull_meV_per_atom": 55, "cohesive_energy_eV_per_atom": 4.76, "band_gap_eV": 0.0, "states_at_fermi_level_per_eV_per_atom": 0.45, "unenhanced_sommerfeld_coefficient_mJ_per_K2_per_mol_of_atoms": 1.05, "density_g_per_cm3": 8.14, "volume_Å3_per_atom": 11.55, "magnetic_order": "ferromagnetic", "kind_of_order_is_decided_in_this_method": true, "net_moment_μB_per_formula_unit": 9.89, "dimensions_of_bonding": 3, "is_polar": false, "nearest_neighbours_Å": {"Co–Co": 2.44, "Fe–Co": 2.45, "Fe–Fe": 2.47}, "neighbours": {"Fe1": "14 Fe (8 at 2.47 to 2.48 and 6 at 2.84 to 2.91 Å)", "Fe2": "5 Co (4 at 2.45 and 1 at 2.79 Å) and 9 Fe (4 at 2.49, 4 at 2.84 and 1 at 2.91 Å)", "Fe3": "13 Fe (8 at 2.47 to 2.49 and 5 at 2.84 to 2.89 Å) and 1 Co at 2.87 Å", "Co": "8 Co (4 at 2.44 and 4 at 2.84 Å) and 6 Fe (4 at 2.45, 1 at 2.79 and 1 at 2.87 Å)"}, "lowest_mixture_of_other_formulas": [{"formula": "Fe5Co2", "space_group": "R-3m", "share_of_atoms": 0.583, "formation_energy_eV_per_atom": -0.146, "structure_is_from": "Alexandria"}, {"formula": "Fe4Co", "space_group": "I4/mmm", "share_of_atoms": 0.417, "formation_energy_eV_per_atom": -0.109, "structure_is_from": "Alexandria"}], "energy_above_that_mixture_meV_per_atom": 55}, "measured": ["Measured on Fe0.75Co0.25 (alloy, Im-3m): saturation moment per atom 2.45 μB (magnetization).", "Measured on Fe3Co (phase not stated): saturation moment per atom 2.5 μB (approximate peak value of Fe-Co alloys near this composition)."], "structure": {"origin_choice": 2, "cell": {"a": 2.839, "c": 11.459}, "sites": [["Fe", "2c", 0.25, 0.25, 0.0632], ["Fe", "2c", 0.25, 0.25, 0.3173], ["Fe", "2c", 0.25, 0.25, 0.8112], ["Co", "2c", 0.25, 0.25, 0.5605]], "relaxed_in": "r²SCAN", "before_relaxation": {"source": "a calculated one from the Alexandria database", "space_group": "P4/nmm", "origin_choice": 2, "cell": {"a": 2.834, "c": 11.406}, "sites": [["Fe", "2c", 0.25, 0.25, 0.0627], ["Fe", "2c", 0.25, 0.25, 0.3142], ["Fe", "2c", 0.25, 0.25, 0.8129], ["Co", "2c", 0.25, 0.25, 0.5636]]}}, "notes_on_the_results": {"notes": ["Another structure of this formula, one from the Materials Project in space group P4/mmm, lies 50 meV per atom below the crystal. That structure has a formation energy of −0.125 eV per atom and 11.5 Å³ per atom, and is listed with 4 atoms in its primitive cell. On its own mesh of k-points, that structure's gap is zero in r²SCAN."]}, "run_times": {"relaxation_and_ground_state": ["The learned potential PET-OMat, first guess at the structure, which DFT may not use (8 atoms): 12 s on 4 vCPUs (AMD EPYC).", "r²SCAN single point, 23 runs: from 9 s (8 atoms, 98 k-points, spin-polarised) to 50 s (8 atoms, 484 k-points, spin-polarised, light settings) on 4 vCPUs (AMD EPYC), summing to 8.0 min.", "r²SCAN single point, 18 runs (16 atoms, spin-polarised): from 11 s (256 k-points, light settings) to 17 s (576 k-points) on 16 vCPUs (AMD EPYC), summing to 4.1 min.", "r²SCAN relaxation, 4 runs (spin-polarised): from 11 s (8 atoms, 400 k-points, 6 steps) to 26 s (16 atoms, 196 k-points, 7 steps) on 16 vCPUs (AMD EPYC), summing to 77 s.", "r²SCAN single point, 2 runs (spin-polarised, light settings): 86 s (16 atoms, 242 k-points) and 1.7 min (8 atoms, 484 k-points) on 4 vCPUs (AMD EPYC).", "r²SCAN single point, 2 runs (8 atoms, 484 k-points, spin-polarised, light settings): 1.9 to 2.8 min each on 16 vCPUs (AMD EPYC).", "r²SCAN single point with band energies (8 atoms, 864 k-points, bands at 207 k-points, spin-polarised): 17 s on 16 vCPUs (AMD EPYC).", "Together these used 3.5 vCPU-hours."]}}